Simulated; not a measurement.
{"formula": "Hf4TiN4", "space_group": "I4/m", "property": "vacancy", "of": {"defect": "N vacancy", "charge": 0}, "method": {"name": "r²SCAN supercell, relaxed in a fixed cell", "program": "dft", "known_error": "In 25 pure metals the vacancy's energy was 0.3 eV from the measured one on average and up to 1.1 eV off; no alloy or metallic compound was checked, and of magnetic compounds only two oxides, whose O vacancies were 0.3 and 0.9 eV too high."}, "notes": ["It is in a ferromagnetic supercell of 72 atoms that repeats every 9.9 Å.", "In the compound the chemical potential of N is at most its element's, and wherever it is lower, the vacancy costs less by as much.", "The values leave out spin–orbit coupling."], "caution": "The crystal's structure or ground state is in some doubt; see the notes after the results.", "values": {"formation_energy_with_its_atom_put_in_its_element_eV": 3.8, "the_same_with_no_atom_moved_eV": 3.94, "element_as": "N₂ molecules", "change_of_net_moment_muB": -1.3}, "structure": {"cell": {"a": 7.014, "c": 4.55}, "sites": [["Hf", "8h", 0.1961, 0.3943, 0], ["Ti", "2a", 0, 0, 0], ["N", "8h", 0.0979, 0.7018, 0]], "relaxed_in": "r²SCAN", "starting_structure": "a calculated one from the Alexandria database"}, "ground_state": {"method": "r²SCAN", "program": "dft", "energy_above_hull_meV_per_atom": 53, "magnetic_order": "ferromagnetic", "kind_of_order_is_decided_in_this_method": false}, "notes_on_the_results": {"notes": ["Relaxing moves the nearest atoms: 5 Hf by 0.01 Å outwards on average; 1 Ti by 0.10 Å outwards.", "A learned potential (PET-OMat) gave DFT its first guess, and found no other low minimum by pushing the atoms around this vacancy.", "The remaining notes are on the crystal's structure and ground state.", "The magnetic order is undecided, since the lowest states are too close to rank with confidence. DFT often gives a metal weak moments that the real one lacks, so this one's may not be real."]}, "run_times": {"this_property": ["The learned potential PET-OMat, relaxations of a supercell with a vacancy (71 atoms, 1 defect position): 30 s on 16 vCPUs (AMD EPYC).", "r²SCAN relaxation in a fixed cell, 2 runs (16 k-points, spin-polarised): 2.3 min (72 atoms, 4 steps) and 4.8 min (71 atoms, 6 steps) on 16 vCPUs (AMD EPYC).", "r²SCAN single point, 3 runs (spin-polarised): from 2.0 min (9 atoms, 1,600 k-points) to 18 min (71 atoms, 200 k-points) on 16 vCPUs (AMD EPYC), summing to 22 min.", "r²SCAN single point (9 atoms, 128 k-points, spin-polarised): 36 s on 4 vCPUs (AMD EPYC).", "Together these used 8.0 vCPU-hours.", "Its runs, timed or not, include those on the perfect crystal, but not any shared ones behind its element's energy."]}}